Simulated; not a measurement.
{"material": "amorphous Ga₅₅In₂₃Zn₂₂ oxide", "nominal_atomic_percent": {"Ga": 23.01, "In": 9.62, "O": 58.16, "Zn": 9.21}, "how_its_cells_were_made": "The learned potential PET-MAD-S 1.6 cooled 6 melts of about 98 atoms (starting temperature 3200 to 3500 K) at 71 to 76 K/ps, with its pressure corrected to DFT's, to 45% of their starting temperature, and then to 300 K in a few ps. VASP, in r²SCAN+rVV10 without spin, then relaxed each glass's atoms and volume at 0 K. Springs kept the hot anions from pairing. So fast a quench leaves more disorder than a real glass has, and the composition may really crystallise or unmix.", "cell": "Number 6 of 6. One cell's values scatter about the glass's.", "atoms_in_the_cell": {"Ga": 22, "In": 10, "O": 57, "Zn": 9}, "structure": {"method": "A learned potential's quench, last relaxed in r²SCAN+rVV10 by our DFT code.", "cubic_cell_side_angstrom": 10.583, "positions_angstrom": {"Ga": [[4.88, 8.18, 5.19], [9.23, 9.15, 4.28], [6.16, 10.06, 9.74], [9.0, 1.54, 3.13], [3.39, 10.39, 4.37], [8.18, 4.76, 1.12], [1.21, 1.37, 8.39], [10.36, 2.26, 0.74], [4.13, 10.39, 1.58], [6.51, 10.0, 3.17], [1.46, 6.41, 8.48], [8.76, 3.98, 5.46], [3.78, 1.9, 10.19], [2.39, 2.67, 2.37], [5.49, 3.29, 5.52], [8.4, 6.67, 9.17], [9.97, 6.96, 6.33], [1.49, 5.24, 0.82], [5.94, 7.51, 0.75], [7.3, 1.57, 7.63], [4.68, 4.83, 0.71], [6.27, 5.39, 3.49]], "In": [[9.42, 9.87, 9.44], [7.2, 9.15, 6.88], [10.12, 4.01, 8.52], [1.75, 2.19, 5.46], [0.23, 4.79, 3.44], [9.29, 7.61, 1.75], [7.03, 1.88, 0.71], [4.24, 7.25, 8.58], [6.44, 4.39, 8.99], [3.29, 3.8, 7.8]], "O": [[7.04, 2.45, 9.19], [0.84, 10.22, 8.99], [5.19, 8.55, 9.94], [9.64, 3.03, 4.11], [7.75, 0.01, 10.48], [10.26, 0.83, 1.88], [2.95, 5.83, 7.56], [2.59, 9.35, 1.51], [9.99, 5.41, 5.32], [6.33, 1.76, 6.09], [8.7, 4.87, 9.9], [3.44, 9.99, 6.17], [5.11, 6.28, 1.96], [1.95, 3.57, 3.98], [2.89, 1.42, 1.13], [6.21, 9.46, 4.96], [4.22, 3.61, 9.76], [10.19, 6.32, 8.06], [5.42, 7.82, 6.96], [4.69, 0.41, 3.25], [10.3, 8.48, 0.19], [10.35, 5.76, 1.65], [7.26, 1.08, 2.67], [5.97, 0.02, 8.0], [0.95, 7.92, 6.23], [9.25, 0.36, 4.57], [3.08, 1.45, 8.57], [8.56, 0.21, 7.54], [3.19, 4.31, 1.66], [5.3, 5.98, 9.89], [3.74, 2.48, 6.05], [0.88, 3.46, 1.55], [2.29, 8.07, 8.72], [8.76, 2.95, 1.37], [8.05, 8.85, 2.91], [8.16, 8.4, 8.61], [6.38, 3.97, 0.81], [7.93, 5.58, 2.74], [2.49, 6.77, 0.56], [5.39, 6.5, 4.7], [5.15, 0.75, 0.2], [7.07, 4.48, 5.14], [1.99, 0.86, 3.74], [0.16, 8.59, 3.35], [2.0, 6.17, 3.46], [10.47, 2.14, 9.52], [5.55, 9.06, 1.82], [3.42, 8.49, 4.03], [1.26, 3.19, 7.39], [5.27, 4.31, 7.15], [7.71, 7.0, 0.4], [0.92, 0.68, 6.61], [8.96, 2.95, 6.99], [8.71, 8.13, 5.73], [1.2, 4.91, 9.59], [7.51, 5.78, 7.8], [5.01, 3.96, 3.82]], "Zn": [[4.51, 0.84, 6.97], [1.02, 10.17, 2.44], [6.23, 5.95, 6.39], [1.6, 7.73, 4.47], [3.43, 4.98, 3.73], [3.26, 7.44, 2.22], [1.73, 9.41, 7.25], [9.66, 1.12, 6.25], [1.64, 8.59, 10.52]]}}, "density": {"method": "The volume that VASP's r²SCAN+rVV10 gave after the learned potential's quench.", "known_error": "It was 4% from the measured density (root mean square) in 45 oxide glasses and dense films.", "g_per_cm3": 5.86}, "thermal_conductivity": {"method": "Calculated by the harmonic theory of Allen and Feldman, in r²SCAN+rVV10 without spin, by our plane-wave PAW DFT code. That relaxed the cell's atoms again at its volume, to 0.003 eV/Å, and found its force constants by perturbation theory, at 500 eV and Γ. They were interpolated to 4×4×4 wavevectors, with the long-ranged forces of the Born charges. A mode's diffusivity sums its couplings to the others by the heat flux, and we gave that sum's delta function a Gaussian's standard deviation of 1 meV, which is four spacings of the lower half of the modes. The modes have Bose–Einstein statistics, and the structure is frozen at every temperature. Anharmonicity, the long free paths of sound waves, any electrons' heat and a film's interfaces are left out.", "known_error": "It usually reads low, and it failed its check on films. For about 55 bulk oxide glasses at room temperature, it gave a median 0.8 of the measured value, and 0.65 to 1.1 for eight in ten. About a quarter of those were measured as diffusivities, which we multiplied by our own heat capacities. For 19 oxide and nitride films the median was 0.8 too, but that range was 0.5 to 1.6, and it predicted the changes between one laboratory's films no better than assuming none. In–Zn and In–Ga–Zn oxides read 0.45 to 0.75, and no oxide of Hf or Zr could be checked. Other temperatures are nearly unchecked, and the cold values can be much lower still, as Si₃N₄'s was at 100 K.", "at_300_k_w_per_m_k": 0.836, "along_x_y_and_z_at_300_k_w_per_m_k": [0.777, 0.879, 0.852], "by_temperature_w_per_m_k": {"100 K": 0.478, "150 K": 0.624, "200 K": 0.722, "250 K": 0.789, "300 K": 0.836, "400 K": 0.894, "500 K": 0.925, "600 K": 0.944}}, "dielectric_response": {"method": "Perturbation theory in r²SCAN+rVV10 by our DFT code, on a shifted 2×2×2 mesh, with the ions' part from the harmonic modes at Γ. One soft mode can dominate that part in a cell.", "known_error": "These weren't themselves checked against measurements. In 356 oxide cells both constants were a median 2% above those of a method in VASP, whose static constant erred by about 25% against measured oxides. That one was 1.6 to 1.8 times too high for five of nine films with much La or Zr, and only 0.4 to 0.6 of the four highest measured constants, those of Nb₂O₅, SrTa₂O₆, LaLuO₃ and a bismuth borate.", "electronic_dielectric_constant": 3.95, "static_dielectric_constant": 16.6, "mean_born_charges_e": {"Ga": 2.94, "In": 3.26, "O": -2.04, "Zn": 2.16}}, "run_times": ["r²SCAN+rVV10 relaxation, perturbation theory with a field and Allen–Feldman sums in our DFT code (98 atoms): 585 s on 16 vCPUs (AMD EPYC)."]}